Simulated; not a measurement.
{"property": "migration barrier, by several methods", "host": "Y2O3", "host_structure": "bixbyite", "defect": "interstitial Al", "charge": 3, "unpaired_electrons": 0, "definition": "The highest point of the lowest path that was found on which the guest can travel without end in at least one direction, counted from the defect's lowest form (a form is a relaxed local minimum), at a fixed charge and spin. As for diffusion in equilibrium, the path needn't pass through that form, though a guest that starts there has to get out of it first. The guest may take a host atom's site while that atom stays beside it (within 3.3 Å for the lowest form, unless the path has a lower one, and about 4.7 Å on the way, or 0.3 Å more in the larger cell). It leaves out the energy to form the defect, and any trapping at others. That path is r²SCAN's, for travel in all three dimensions. A rough first look in r²SCAN tried the charges +3 and +1. This one was taken as the lowest of those over part of the gap. It needn't be the stable one at a given Fermi level.", "in_every_method": "The structures are r²SCAN's, in fixed supercells on the host's r²SCAN lattice, and the other methods' values are at those. A method shares the doubts of those that it builds on. There is no zero-point, thermal or spin–orbit term, and the two functionals have no added dispersion term. The values are for supercells with no spin polarisation, and a state with opposite moments on two parts of the defect can be lower. A charged cell has a uniform background, and no correction, which would nearly cancel in a barrier.", "check_against_measurements": "The only measured barriers of interstitials in oxides were of H, Li and He in TiO₂, SnO₂ and In₂O₃. The methods agreed far better with each other than with those. The search can miss a lower form or path, which no later method would mend, and a measured barrier can include trapping or be along a harder direction.", "methods": [{"method": "r²SCAN", "program": "dft", "how": "Plane-wave PAW DFT, on the host's r²SCAN lattice, with the supercell fixed and all atoms free. Forms were relaxed from many starts and joined by climbing-image elastic bands, in r²SCAN at 420 eV, in 80 sites with one mean-value k-point. The search then went on from its low forms and hops in 320 sites with the Γ point. In all it took 102 relaxations and 37 bands in r²SCAN. r²SCAN's barrier is from single points on the deciding structures, at 520 eV with one mean-value k-point. Those runs were made earlier, and aren't among the times below.", "known_error": "It missed 5 measured barriers in oxides by 0.42 eV on average (at worst 1.16 too low).", "barrier_eV": 1.87}, {"method": "HSE06", "program": "dft", "how": "r²SCAN's value, plus the change from r²SCAN to HSE06 in self-consistent single points, in 80 sites at 520 eV with one mean-value k-point.", "known_error": "It missed 5 measured barriers in oxides by 0.44 eV on average (at worst 1.17 too low).", "barrier_eV": 2.02}, {"method": "RPA+ on r²SCAN's orbitals", "program": "dft", "how": "r²SCAN's value, plus the change from r²SCAN to exact exchange with random-phase correlation and a local short-range correction, evaluated once on r²SCAN's orbitals. That is for the whole cell of 80 sites at 500 eV, without the cores' correlation, at the one k-point (½, ½, 0).", "known_error": "It missed 5 measured barriers in oxides by 0.47 eV on average (at worst 1.16 too low). Another k-point moved its change by up to 0.24 eV in a test with a small gap, and by 0.03 or less in four others.", "barrier_eV": 1.85, "each_run_with_its_scf": ["17.4 minutes on 32 vCPUs, with 19 GiB", "14.7 minutes on 32 vCPUs, with 19 GiB"]}, {"method": "RPA+ on HSE06's orbitals", "program": "dft", "how": "HSE06's value, plus the change from HSE06 to exact exchange with random-phase correlation and a local short-range correction, evaluated once on HSE06's orbitals. That is for the whole cell of 80 sites at 500 eV, without the cores' correlation, at the one k-point (½, ½, 0).", "known_error": "It missed 5 measured barriers in oxides by 0.47 eV on average (at worst 1.16 too low). Other k-points moved its change by up to 0.05 eV in five hops in Si and Ge.", "barrier_eV": 1.87, "each_run_with_its_scf": ["19.1 minutes on 32 vCPUs, with 22 GiB", "20.1 minutes on 32 vCPUs, with 22 GiB"]}, {"method": "CCSD(T) embedded in RPA+", "program": "dft", "how": "The value in RPA+ on HSE06's orbitals, plus the change when coupled cluster with singles, doubles and perturbative triples replaces it for 32 electrons on and around 1 Al and 4 O, in the same cell and at the same k-point. It keeps about 8 to 11 virtual natural orbitals for each occupied one, with an MP2 correction for more. The rest of the crystal stays in RPA+.", "known_error": "It missed 5 measured barriers in oxides by 0.46 eV on average (at worst 1.13 too low). A larger region or more virtual orbitals moved it by up to 0.03 eV in five simple closed-shell hops.", "barrier_eV": 1.88, "each_run_with_its_scf_and_rpa": ["36.5 minutes on 32 vCPUs, with 24 GiB", "35.9 minutes on 32 vCPUs, with 24 GiB"]}], "warnings_in_those_runs": {"correlation_precision": "With these settings, the correlated method runs partly below double precision."}, "structures": {"about": "r²SCAN's places in the smaller cell, in Å, of the atoms near the change, at the minimum and then at the saddle, where like atoms are paired by nearness. The saddle needn't lie beside the minimum, so the arrows needn't show a single hop, and an atom's periodic image may be nearer to the guest than the place that is shown. A star marks CCSD(T)'s region.", "unit_cell_ang": [[10.609, 0.0, 0.0], [0.0, 10.609, 0.0], [0.0, 0.0, 10.609]], "supercell_ang": [[0.0, 10.609, 0.0], [10.609, 0.0, 0.0], [0.0, 0.0, -10.609]], "atoms": ["Al* 0.00 0.00 0.00 → 0.46 -0.88 -0.72", "O* 1.01 -1.05 0.96 → 0.98 -1.24 0.87", "O* -0.94 -1.01 -1.12 → -1.10 -1.29 -1.31", "O* 1.01 1.05 -0.96 → 1.00 0.71 -1.09", "O* -0.94 1.01 1.12 → -1.38 1.27 1.45", "Y -0.42 -2.88 0.12 → -0.67 -3.13 0.32", "O 1.11 -3.71 -1.33 → 0.99 -3.50 -1.25", "Y -0.38 0.39 -2.86 → -0.49 0.44 -2.95", "Y 2.90 0.00 0.00 → 2.94 0.06 0.08", "Y -2.80 0.00 0.00 → -2.70 0.02 0.03", "O -1.86 1.59 -1.42 → -1.83 1.56 -1.45", "O -1.86 -1.59 1.42 → -1.87 -1.61 1.42", "Y -0.38 -0.39 2.86 → -0.40 -0.33 2.71", "Y -0.42 2.88 -0.12 → -0.42 2.70 -0.01", "O 0.65 -1.28 -3.84 → 0.64 -1.26 -3.81", "O 3.53 -1.62 -1.38 → 3.46 -1.60 -1.34"]}, "run_times": ["r²SCAN single point, in the DFT code, 2 runs (81 atoms): 9 to 10 s each on 16 vCPUs (AMD EPYC).", "HSE06 single point, in the DFT code, 2 runs (81 atoms): 49 to 53 s each on 16 vCPUs (AMD EPYC).", "RPA+ single point on r²SCAN's orbitals, in the DFT code, 2 runs (81 atoms): 881 to 1,048 s each on 32 vCPUs (AMD EPYC).", "RPA+ single point on HSE06's orbitals, in the DFT code, 2 runs (81 atoms): 1,150 to 1,206 s each on 32 vCPUs (AMD EPYC).", "CCSD(T) within RPA+ single point on HSE06's orbitals, in the DFT code, 2 runs (81 atoms): 2,156 to 2,194 s each on 32 vCPUs (AMD EPYC)."]}